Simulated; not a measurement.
{"formula": "HfFe6Si6", "space_group": "P6/mmm", "property": "magnetic ground state among collinear orders", "method": {"name": "r²SCAN", "program": "dft", "known_error": "On metals of V to Ni other than oxides and halides in our tests, it told rightly whether a magnet has a net moment or is an antiferromagnet in 82 of 96, made strong magnets' net moments 14% too large on average, and gave moments to 13 of 22 that have no magnetic order. Its competing phases and elements may have used any of our builds. Put on one zero, their energies agreed within 0.13 meV per atom in nine of ten, but about one magnetic run in fifty ended in another state."}, "notes": ["The moments are spins alone, and a site's is that within a sphere whose radius is about 0.4 of its atom's shortest bond.", "A label such as Si3 counts that element's sites, in the structure's order.", "The values with spin–orbit coupling rest on a further run, with no atom moved and the spins started along c. All the others leave it out.", "r²SCAN puts the magnetic metals Cr, Fe and Co too low in energy beside many of their compounds, so one that has been made can seem unstable, most of all where that element is among its competing phases.", "Plain r²SCAN's moments in the antiferromagnetic metals that we tested were about right where the measured ones are large, but 1 to 2 μB too high where those are about 2 μB or less. Plain r²SCAN also gives moments, small or large, to many metals that have no magnetic order."], "caution": "Some of these results are doubtful; see the notes after them.", "structure": {"cell": {"a": 4.894, "c": 7.833}, "sites": [["Hf", "1a", 0, 0, 0], ["Fe", "6i", 0.5, 0, 0.2509], ["Si", "2c", "1/3", "2/3", 0], ["Si", "2d", "1/3", "2/3", 0.5], ["Si", "2e", 0, 0, 0.3459]], "relaxed_in": "r²SCAN", "starting_structure": "a guess, made by putting other elements into another crystal's structure, and relaxing or resizing it with learned potentials"}, "values": {"magnetic_order": "antiferromagnetic", "kind_of_order_is_decided_in_this_method": true, "net_moment_μB_per_formula_unit": 0.0, "site_moments_μB": {"Fe": [2.26, -2.26], "Si3": [0.03, -0.03]}, "with_spin_orbit": {"sizes_of_spin_moments_μB": {"Fe": 2.26}}, "without_it_on_the_same_k_points": {"sizes_of_spin_moments_μB": {"Fe": 2.26}}, "list_of_orders": [{"order": "the ground state's order (spins opposed in none of the Fe–Fe pairs at 2.44 Å, all at 3.92 Å and none at 4.23 Å)", "energy_meV_per_magnetic_atom": -41}, {"order": "spins opposed in none of the Fe–Fe pairs at 2.44 Å, half at 3.92 Å and none at 4.23 Å", "energy_meV_per_magnetic_atom": -23}, {"order": "parallel spins", "energy_meV_per_magnetic_atom": 0}, {"order": "spins opposed in 1/3 of the Fe–Fe pairs at 2.44 Å, 1/3 at 3.92 Å and 1/3 at 4.23 Å", "energy_meV_per_magnetic_atom": 100}]}, "ground_state": {"method": "r²SCAN", "program": "dft", "energy_above_hull_meV_per_atom": 7}, "notes_on_the_results": {"notes": ["By their coarse meshes of k-points, the list's energies can be several meV off.", "Spins are parallel out to 2.45 Å, and opposed in all of the Fe–Fe pairs at 3.90 Å and in all at 3.93 Å. The spins form alternating (001) layers, 3.9 Å apart.", "This is the lowest state found from 19 collinear starts. The list's distances and energies, per Fe, are from rougher runs with fewer k-points, on the structure relaxed from parallel spins. With the two compared states relaxed and with the full k-points, this state lies 42 meV per Fe below parallel spins. The list leaves out further states, from −9.7 up."]}}